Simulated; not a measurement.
{"material": "amorphous Al₃₆La₃₃Hf₃₁ oxynitride with 26% N", "family": "amorphous high-κ oxides", "design": {"base": "Al", "second": "Hf", "second_percent": 31, "third": "La", "third_percent": 33, "fourth": null, "fourth_percent": 0, "nitrogen": 26}, "nominal_atomic_percent": {"Al": 14.61, "Hf": 12.58, "La": 13.39, "N": 15.45, "O": 43.97}, "method": "The learned potential PET-MAD-S 1.6 cooled 6 melts of about 97 atoms (starting temperature 4200 to 4500 K) at 92 to 99 K/ps, with its pressure corrected to DFT's, to 45% of their starting temperature, and then to 300 K in a few ps. r²SCAN+rVV10 then relaxed each glass's atoms and volume at 0 K. Springs kept the hot anions from pairing. So fast a quench leaves more disorder than a real glass has, and the composition may really crystallise or unmix. VASP then calculated the cells in r²SCAN+rVV10 at one k-point, without spin. A cell counts as relaxed if no force is over 0.15 eV/Å. A learned potential proposes how the ions follow a strain or a field, and directions in which it slides are pinned. That can leave one cell's modulus a fifth too high. The moduli are Voigt's averages, an upper bound. Neighbours are counted within 1.32 times the cation's usual distance to its three nearest anions, and their means are over the cations. The mean bond length averages each kind of bond's median. The formation energy is from the elements' crystals and molecules, whose runs had their own cutoff and k-meshes, with no correction. The electrons' responses are plain r²SCAN's. The spectrum is of independent electrons on a finer mesh, with the empty bands raised by HSE06's shift. Tauc's line is fitted where α is 30,000 to 200,000 per cm, and no gap is given where it ends well below the cells' lowest transitions. The index is at 633 nm, from ε∞ in a finite field, with that spectrum's dispersion.", "check_against_measurements": {"summary": "Against measurements on dense films and bulk glasses of oxides and oxynitrides, this method's mean error, and its root-mean-square error in a change, were: density 1% low and 5% (45 cases); Young's modulus 18% low and 21% (29 cases); index 1% high and 3% (34 cases); dielectric constant κ 3% low and 37% (76 cases); Tauc gap 13% low and 23% (31 cases, and 1 with no value). Over amorphous materials of all sorts, they were 1% high and 2% for 50 bond lengths, and 1% high and 13% for 53 coordination numbers. No formation energy or thermal conductivity was compared.", "properties": {"density": {"bar": "met", "least_change_taken_as_resolved": "12%"}, "Young's modulus": {"bar": "missed, with an error in a change of 21% (23% among films), against a bar of 11% and 64% for predicting no change", "least_change_taken_as_resolved": "26%"}, "refractive index": {"bar": "missed, with an error in a change of 4.1% among films, against a bar of 3.5% and 19% for predicting no change", "least_change_taken_as_resolved": "7%"}, "dielectric constant κ": {"bar": "missed, with an error in a change of 37% (45% among films), against a bar of 15% and 90% for predicting no change", "least_change_taken_as_resolved": "57%"}, "Tauc gap": {"bar": "missed, with an error in a change of 23%, against a bar of 9% and 39% for predicting no change", "least_change_taken_as_resolved": "26%"}, "mean bond length": {"bar": "missed, with an error in a change of 2.7% among films, against a bar of 2% and 22% for predicting no change", "least_change_taken_as_resolved": "4%"}, "mean coordination number": {"bar": "missed, with an error in a change of 13% (15% among films), against a bar of 10% and 69% for predicting no change", "least_change_taken_as_resolved": "17%"}}}, "known_limit": "In the comparison with measurements, five of nine films with much La or Zr had a calculated κ of 1.6 to 1.8 times the measured one, though two of LaLuO₃ had a third too little. So a rise in κ that comes from adding either may not be real.", "density_g_per_cm3": {"mean": 6.423, "standard_error": 0.042, "cells": 6}, "youngs_modulus_gpa": {"mean": 114.239, "standard_error": 4.66, "cells": 6}, "refractive_index": {"mean": 2.106, "standard_error": 0.006, "cells": 4}, "static_dielectric_constant": {"mean": 19.042, "standard_error": 0.35, "cells": 4}, "tauc_gap_ev": {"mean": 4.117, "standard_error": 0.061, "cells": 4}, "mean_coordination": {"mean": 5.43, "standard_error": 0.029, "cells": 6}, "mean_bond_length_angstrom": {"mean": 2.194, "standard_error": 0.002, "cells": 6}, "formation_energy_ev_per_atom": {"mean": -3.002, "standard_error": 0.007, "cells": 6}, "reuss_lower_bound_on_youngs_modulus_gpa": 106.917, "neighbours": {"Al": {"N": {"number": 1.376, "median_distance_angstrom": 1.865}, "O": {"number": 2.765, "median_distance_angstrom": 1.793}}, "Hf": {"N": {"number": 1.822, "median_distance_angstrom": 2.097}, "O": {"number": 3.726, "median_distance_angstrom": 2.103}}, "La": {"N": {"number": 1.468, "median_distance_angstrom": 2.597}, "O": {"number": 5.241, "median_distance_angstrom": 2.493}}, "N": {"Al": {"number": 1.3, "median_distance_angstrom": 1.865}, "Hf": {"number": 1.478, "median_distance_angstrom": 2.097}, "La": {"number": 1.289, "median_distance_angstrom": 2.597}}, "O": {"Al": {"number": 0.914, "median_distance_angstrom": 1.793}, "Hf": {"number": 1.058, "median_distance_angstrom": 2.103}, "La": {"number": 1.611, "median_distance_angstrom": 2.493}}}, "spectrum": {"note": "Near and below the gap it includes the defect states that so fast a quench leaves.", "photon_energy_ev": [3.1, 3.6, 4.1, 4.6, 5.1, 5.6, 6.1, 6.6, 7.1], "epsilon_2": [0.0, 0.0, 0.026, 0.369, 1.222, 2.188, 2.989, 3.626, 4.169]}, "notes_on_the_results": {"remarks": ["HSE06's highest filled and lowest empty levels at Γ, which may be a defect's, lie 4.12, 4.06, 3.83, 3.95 eV apart in the cells. It puts the six levels on each side of the gap 0.91 eV further apart, on average, than r²SCAN does.", "Tauc's line is fitted to the cells' mean r²SCAN spectrum of independent electrons, raised by that much, where α is 30,000 to 200,000 cm⁻¹. α first reaches 10,000 cm⁻¹ at 4.35 eV and 100,000 cm⁻¹ at 5.05 eV.", "The cells' own indices are 2.101, 2.122, 2.096, 2.107, and those cells' mean density is 6.458 g/cm³."]}, "run_times": ["melt and quench on the learned potential PET-MAD-S 1.6 (with VASP's single points, to correct its pressure), 6 runs (96 to 101 atoms): 7,631 to 8,719 s each on 4 vCPUs (AMD EPYC).", "r²SCAN+rVV10 relaxation in VASP, 6 runs (96 to 101 atoms): 594 to 1,578 s each on 16 vCPUs (AMD EPYC, Intel Xeon).", "r²SCAN response to a field in VASP, 4 runs (96 to 99 atoms): 1,276 to 2,830 s each on 16 vCPUs (AMD EPYC, Intel Xeon).", "r²SCAN+rVV10 force constants in VASP, 4 runs (96 to 99 atoms): 608 to 2,273 s each on 16 vCPUs (AMD EPYC, Intel Xeon).", "r²SCAN+rVV10 elastic constants in VASP, 6 runs (96 to 101 atoms): 1,323 to 3,138 s each on 16 vCPUs (AMD EPYC, Intel Xeon).", "HSE06 levels in VASP, 4 runs (96 to 99 atoms): 352 to 442 s each on 16 vCPUs (AMD EPYC).", "r²SCAN optical spectrum in VASP, 4 runs (96 to 99 atoms): 651 to 1,446 s each on 16 vCPUs (AMD EPYC, Intel Xeon)."]}